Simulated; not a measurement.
{"material": "amorphous Ca₀.₉Hf₀.₁O₁.₁ on monolayer WS₂", "family": "amorphous insulators on monolayer channels", "design": {"channel": "WS2", "host": "Ca", "guest": "Hf", "share": 0.1, "nitrogen": 0}, "what": "one periodic stack of amorphous Ca₀.₉Hf₀.₁O₁.₁ and monolayer WS₂, with two interfaces", "formula": "Ca52Hf6W12H8O68S24", "method": "A stack is periodic, with one perfect trigonal prismatic sheet of 12 formula units between the two faces of a film of the insulator. The film was melted and quenched alone by the learned potential PET-MAD, with every mass set to 25 u, and four hydrogens on each face, which extra anions balance (two H₂O in an oxide). Restraints kept it within 21 Å, the anions apart, and each hydrogen on an anion near its face. That potential, with D3's dispersion, laid the sheet on the film and set the stack's height. Then r²SCAN+rVV10 relaxed its atoms for up to about eight steps at Γ, and r²SCAN at one other k-point lined up the sheet and the film's middle by the potentials at their atoms. The insulator's edges are medians over 6 cells of the glass alone, which PET-MAD quenched and r²SCAN relaxed. They are from PBE0 with 1/ε∞ of exact exchange, in one snapshot of PET-MAD's zero-point and 300 K vibrations. The sheet is cut from the 2H crystal, as r²SCAN+rVV10 relaxes that. Its edges are the free sheet's in HSE06, each moved as spin–orbit coupling moves r²SCAN's. The code is our DFT code, but for the crystal, the spin–orbit shifts and the glass's ε∞, which are VASP's.", "check_against_measurements": {"summary": "This method failed its check, against 20 barriers for holes by photoemission on MoS₂ and WS₂ of one or more layers. A change of insulator was 1.31 eV off (root mean square), where 0.5 was allowed and predicting no change gives 1.28. The values were 1.0 eV off, and the worst, one each of TiO₂ and ZnO, 2.5 eV. Three changes of channel on silica were 0.95 eV off, against 0.57. Six conduction edges by internal photoemission were from 0.4 eV too low to 1.4 eV too high. These figures are from before hydrogen was tethered to the anions in the melt. The channel's gap, which the barrier for electrons subtracts, is unchecked, as are the density, the permittivity and the bonds.", "properties": {}}, "caveats": ["The barriers rest on the dipoles of the film's faces, which the potential and the assumed amount of hydrogen set, and the standard errors leave that out. The potential feels no long-range field, and nothing keeps a film unpolarised. So a stack's barriers are for the film's middle, between faces whose own can differ by 2 eV. An insulator that is grown on a sheet may meet it quite differently, and its screening of the sheet's gap isn't included.", "A stack has a gap if r²SCAN gives it over 0.3 eV at its one k-point. The others are averaged in, and the mean is unsound if they are the majority.", "By our own rule, a cell is partly crystallised if its cations' strongest Bragg peak is over half a perfect crystal's. Glassy ones have 0.15 to 0.4 of it, and some lie between.", "The hybrid's gaps of these glasses can miss those of real films by about 2 eV either way. Silica's is 9.9 eV against a measured 8.9 (Afanas'ev and Stesmans, 2000).", "The quick quench leaves defects in some films, such as molecules of water, or silicon with under four anions."], "caution": "Some of these results are doubtful; see the notes after them.", "this_stack": {"electron_barrier_ev": 2.622, "hole_barrier_ev": 0.204, "r2scan_gap_at_one_k_point_ev": 1.0}, "mean_of_all_stacks": {"electron_barrier_ev": 2.823, "hole_barrier_ev": 0.002, "percent_with_a_gap": 93.75}, "partly_crystallised": false, "strongest_bragg_peak_of_the_cations": 0.382, "closest_pair_across_without_hydrogen": {"atoms": "S–O", "angstrom": 2.64}, "hydrogens_on_no_anion": 0, "oxygens_with_two_or_more_hydrogens": 0, "quench_ps": 14.7, "structure_from_learned_potential": {"lattice_angstrom": [[10.97, 0.0, 0.0], [-5.485, 9.5, 0.0], [0.0, 0.0, 26.154]], "sites_fractional": [["W", 0.1608, 0.6614, 0.0695], ["S", 0.8258, 0.3264, 0.0089], ["S", 0.8256, 0.3279, 0.1288], ["W", 0.3271, 0.9935, 0.0691], ["S", 0.9947, 0.661, 0.0086], ["S", 0.9922, 0.6603, 0.1274], ["W", 0.1601, 0.1619, 0.0681], ["S", 0.8274, 0.8281, 0.0088], ["S", 0.8266, 0.8269, 0.1276], ["W", 0.3266, 0.4953, 0.0688], ["S", 0.9941, 0.1627, 0.0084], ["S", 0.9941, 0.162, 0.1286], ["W", 0.4948, 0.829, 0.0692], ["S", 0.1591, 0.4945, 0.0099], ["S", 0.1607, 0.495, 0.129], ["W", 0.4931, 0.3273, 0.0679], ["S", 0.1618, 0.9945, 0.0086], ["S", 0.16, 0.9952, 0.1274], ["W", 0.6599, 0.6602, 0.0681], ["S", 0.3272, 0.3298, 0.0087], ["S", 0.327, 0.3281, 0.1276], ["W", 0.8286, 0.9957, 0.0684], ["S", 0.4932, 0.6635, 0.0093], ["S", 0.4947, 0.6615, 0.1284], ["W", 0.6608, 0.1608, 0.0692], ["S", 0.3267, 0.8267, 0.0098], ["S", 0.3289, 0.8283, 0.1291], ["W", 0.8256, 0.4933, 0.068], ["S", 0.493, 0.1588, 0.0092], ["S", 0.4937, 0.1615, 0.1284], ["W", 0.9941, 0.8279, 0.0679], ["S", 0.6594, 0.4938, 0.0078], ["S", 0.6588, 0.4928, 0.127], ["W", 0.9928, 0.3279, 0.0691], ["S", 0.6614, 0.9951, 0.0095], ["S", 0.6624, 0.9948, 0.1288], ["O", 0.7038, 0.0873, 0.7969], ["O", 0.4746, 0.7552, 0.8178], ["Ca", 0.3731, 0.0222, 0.8947], ["O", 0.2501, 0.4629, 0.2697], ["O", 0.7169, 0.6246, 0.2366], ["O", 0.5462, 0.7738, 0.2737], ["O", 0.8647, 0.8047, 0.6092], ["Ca", 0.0505, 0.9967, 0.6817], ["Ca", 0.697, 0.092, 0.8874], ["O", 0.7772, 0.5264, 0.8688], ["Ca", 0.9571, 0.757, 0.2289], ["O", 0.3913, 0.0597, 0.3084], ["Hf", 0.5029, 0.0953, 0.645], ["O", 0.1681, 0.7859, 0.5596], ["Ca", 0.8053, 0.0827, 0.6551], ["O", 0.7671, 0.9885, 0.547], ["Ca", 0.0602, 0.7561, 0.6347], ["Ca", 0.4327, 0.5543, 0.777], ["O", 0.6285, 0.5591, 0.5221], ["O", 0.0166, 0.1517, 0.8188], ["O", 0.1227, 0.9102, 0.4004], ["Ca", 0.7953, 0.7322, 0.8964], ["O", 0.3935, 0.776, 0.3646], ["O", 0.0028, 0.992, 0.2393], ["Ca", 0.4236, 0.6654, 0.662], ["Ca", 0.438, 0.0088, 0.3849], ["O", 0.6193, 0.7581, 0.4246], ["O", 0.3021, 0.4423, 0.6978], ["Ca", 0.5457, 0.5184, 0.4313], ["Ca", 0.836, 0.5797, 0.4912], ["Ca", 0.0908, 0.5555, 0.5586], ["Ca", 0.7445, 0.5836, 0.3218], ["O", 0.4625, 0.2558, 0.4142], ["Ca", 0.2613, 0.0913, 0.5875], ["Ca", 0.1489, 0.9685, 0.3115], ["Ca", 0.4348, 0.2856, 0.3282], ["O", 0.2516, 0.9079, 0.8267], ["Hf", 0.8682, 0.1404, 0.3671], ["O", 0.0899, 0.1367, 0.6125], ["Ca", 0.8732, 0.8528, 0.4155], ["Ca", 0.53, 0.3867, 0.8757], ["Ca", 0.2427, 0.4449, 0.3513], ["Ca", 0.7504, 0.9693, 0.2516], ["Hf", 0.5674, 0.763, 0.3497], ["O", 0.2856, 0.5773, 0.59], ["O", 0.2774, 0.5972, 0.8979], ["Ca", 0.127, 0.3531, 0.6287], ["Ca", 0.4661, 0.5553, 0.2451], ["O", 0.5359, 0.9273, 0.6526], ["Ca", 0.1005, 0.2403, 0.2608], ["O", 0.1785, 0.4568, 0.7983], ["O", 0.9738, 0.2808, 0.7001], ["Ca", 0.1181, 0.0144, 0.8246], ["O", 0.3013, 0.4693, 0.4475], ["O", 0.6926, 0.5191, 0.6831], ["O", 0.8913, 0.1727, 0.2925], ["Ca", 0.0561, 0.3789, 0.4599], ["Ca", 0.2786, 0.9449, 0.7394], ["O", 0.9631, 0.1055, 0.4308], ["O", 0.9249, 0.3062, 0.8874], ["O", 0.9753, 0.7314, 0.3099], ["O", 0.0203, 0.538, 0.6402], ["O", 0.5964, 0.6585, 0.6147], ["O", 0.5708, 0.203, 0.8735], ["Ca", 0.4004, 0.8422, 0.5674], ["Ca", 0.6405, 0.9483, 0.4689], ["O", 0.4717, 0.3363, 0.2395], ["Ca", 0.1686, 0.8721, 0.4847], ["O", 0.5923, 0.714, 0.7246], ["O", 0.0047, 0.3116, 0.5425], ["Ca", 0.8259, 0.4064, 0.6838], ["O", 0.2308, 0.1049, 0.5037], ["Ca", 0.5411, 0.9005, 0.7455], ["O", 0.8818, 0.8181, 0.501], ["Ca", 0.6208, 0.4601, 0.6034], ["Ca", 0.4324, 0.3116, 0.7108], ["O", 0.9402, 0.7605, 0.7071], ["Ca", 0.916, 0.2841, 0.7961], ["O", 0.4921, 0.0759, 0.5658], ["Ca", 0.345, 0.7012, 0.4495], ["O", 0.2715, 0.1984, 0.8896], ["O", 0.67, 0.3613, 0.3231], ["Ca", 0.0341, 0.6684, 0.3825], ["O", 0.8013, 0.5929, 0.4092], ["O", 0.5045, 0.1327, 0.722], ["Ca", 0.4775, 0.1736, 0.4928], ["Ca", 0.0032, 0.091, 0.5307], ["O", 0.4809, 0.9066, 0.9163], ["Ca", 0.6043, 0.2155, 0.2571], ["O", 0.1947, 0.2135, 0.3373], ["Ca", 0.1495, 0.3415, 0.8733], ["O", 0.7291, 0.3375, 0.4931], ["O", 0.4513, 0.2596, 0.6277], ["O", 0.0968, 0.6146, 0.4631], ["O", 0.5251, 0.4067, 0.7896], ["Ca", 0.1179, 0.5302, 0.7209], ["Ca", 0.3975, 0.8677, 0.2651], ["Ca", 0.8179, 0.6113, 0.7811], ["O", 0.8338, 0.9427, 0.7053], ["O", 0.1945, 0.8614, 0.2331], ["O", 0.2704, 0.9633, 0.6523], ["Ca", 0.7282, 0.3342, 0.4013], ["O", 0.72, 0.8916, 0.8855], ["Hf", 0.7508, 0.7307, 0.6783], ["Hf", 0.7209, 0.7779, 0.5514], ["O", 0.6806, 0.0968, 0.3954], ["Ca", 0.8095, 0.9451, 0.799], ["O", 0.8755, 0.4476, 0.7661], ["Ca", 0.6238, 0.2513, 0.7918], ["O", 0.2094, 0.1099, 0.7431], ["O", 0.9633, 0.3512, 0.3831], ["Ca", 0.7617, 0.2084, 0.5513], ["Ca", 0.4031, 0.5274, 0.5364], ["Ca", 0.1383, 0.2648, 0.7477], ["O", 0.7757, 0.9162, 0.3436], ["O", 0.2989, 0.7433, 0.7343], ["Hf", 0.5148, 0.7541, 0.8898], ["O", 0.5552, 0.5953, 0.8965], ["Ca", 0.245, 0.6986, 0.822], ["O", 0.7143, 0.2268, 0.6322], ["O", 0.5906, 0.0264, 0.2299], ["O", 0.5116, 0.5546, 0.3436], ["O", 0.4126, 0.9327, 0.4675], ["Ca", 0.2043, 0.154, 0.4216], ["O", 0.5198, 0.7541, 0.5209], ["O", 0.9037, 0.8172, 0.8245], ["H", 0.4105, 0.2868, 0.2113], ["H", 0.0445, 0.0118, 0.2057], ["H", 0.6778, 0.5366, 0.2183], ["H", 0.2431, 0.9358, 0.2087], ["H", 0.9227, 0.3708, 0.9116], ["H", 0.2446, 0.6157, 0.9294], ["H", 0.2494, 0.1866, 0.9255], ["H", 0.8156, 0.4658, 0.8741]]}, "structure_after_r2scan": {"lattice_angstrom": [[10.97, 0.0, 0.0], [-5.485, 9.5, 0.0], [0.0, 0.0, 26.154]], "sites_fractional": [["W", 0.1521, 0.663, 0.0703], ["S", 0.817, 0.3282, 0.0094], ["S", 0.8163, 0.3281, 0.13], ["W", 0.3179, 0.9945, 0.0699], ["S", 0.9847, 0.6618, 0.0096], ["S", 0.9833, 0.6611, 0.1296], ["W", 0.1513, 0.1633, 0.0688], ["S", 0.8179, 0.8289, 0.0095], ["S", 0.8162, 0.8286, 0.1291], ["W", 0.3173, 0.496, 0.0694], ["S", 0.984, 0.1635, 0.009], ["S", 0.9843, 0.1626, 0.1293], ["W", 0.4864, 0.8311, 0.0697], ["S", 0.1497, 0.4958, 0.0101], ["S", 0.1512, 0.4952, 0.13], ["W", 0.4837, 0.3279, 0.0686], ["S", 0.1515, 0.9953, 0.0093], ["S", 0.1508, 0.9969, 0.1287], ["W", 0.6505, 0.6611, 0.0689], ["S", 0.3177, 0.3305, 0.0087], ["S", 0.3181, 0.3291, 0.1292], ["W", 0.8167, 0.9963, 0.069], ["S", 0.4844, 0.6639, 0.0095], ["S", 0.485, 0.6619, 0.1296], ["W", 0.651, 0.1604, 0.0699], ["S", 0.3181, 0.8283, 0.0098], ["S", 0.3202, 0.8296, 0.1304], ["W", 0.8161, 0.4945, 0.0694], ["S", 0.484, 0.1598, 0.0092], ["S", 0.4846, 0.1619, 0.1297], ["W", 0.9843, 0.8286, 0.0695], ["S", 0.6508, 0.495, 0.0086], ["S", 0.6486, 0.4936, 0.1286], ["W", 0.9837, 0.3291, 0.0698], ["S", 0.6514, 0.996, 0.0088], ["S", 0.6519, 0.9962, 0.1305], ["O", 0.6984, 0.075, 0.7973], ["O", 0.4914, 0.7428, 0.8162], ["Ca", 0.375, 0.0198, 0.8902], ["O", 0.2597, 0.4581, 0.2696], ["O", 0.7352, 0.6339, 0.2383], ["O", 0.5495, 0.7813, 0.2744], ["O", 0.8541, 0.8054, 0.6119], ["Ca", 0.0065, 0.9651, 0.6849], ["Ca", 0.6954, 0.0879, 0.885], ["O", 0.7766, 0.5242, 0.8704], ["Ca", 0.9702, 0.7878, 0.2332], ["O", 0.4197, 0.0717, 0.315], ["Hf", 0.5179, 0.0885, 0.6329], ["O", 0.0753, 0.7356, 0.5487], ["Ca", 0.805, 0.0616, 0.646], ["O", 0.766, 0.9908, 0.5521], ["Ca", 0.0457, 0.7378, 0.6314], ["Ca", 0.418, 0.5364, 0.7731], ["O", 0.6353, 0.5754, 0.5191], ["O", 0.025, 0.1442, 0.8125], ["O", 0.1534, 0.9334, 0.4037], ["Ca", 0.804, 0.7288, 0.898], ["O", 0.3977, 0.783, 0.3651], ["O", 0.9938, 0.0159, 0.2443], ["Ca", 0.4141, 0.6612, 0.6576], ["Ca", 0.4324, 0.0163, 0.3957], ["O", 0.6164, 0.7726, 0.4264], ["O", 0.2903, 0.4326, 0.6898], ["Ca", 0.5603, 0.5405, 0.4359], ["Ca", 0.8644, 0.6218, 0.4974], ["Ca", 0.0699, 0.5349, 0.5513], ["Ca", 0.763, 0.5977, 0.326], ["O", 0.4749, 0.2595, 0.4235], ["Ca", 0.2382, 0.1025, 0.5984], ["Ca", 0.173, 0.9926, 0.3166], ["Ca", 0.4598, 0.2949, 0.3322], ["O", 0.2791, 0.9199, 0.8162], ["Hf", 0.8567, 0.1401, 0.3728], ["O", 0.0534, 0.1242, 0.6195], ["Ca", 0.8743, 0.8667, 0.4178], ["Ca", 0.5299, 0.3847, 0.8738], ["Ca", 0.2698, 0.4559, 0.3536], ["Ca", 0.7475, 0.9741, 0.2518], ["Hf", 0.5719, 0.7726, 0.3512], ["O", 0.2733, 0.5844, 0.5858], ["O", 0.2834, 0.5861, 0.8937], ["Ca", 0.1055, 0.3506, 0.6262], ["Ca", 0.4798, 0.5596, 0.2494], ["O", 0.5411, 0.9215, 0.6507], ["Ca", 0.0777, 0.2533, 0.2813], ["O", 0.1758, 0.4506, 0.7933], ["O", 0.9674, 0.2771, 0.7016], ["Ca", 0.1291, 0.0075, 0.8157], ["O", 0.3162, 0.4604, 0.4471], ["O", 0.6826, 0.494, 0.6732], ["O", 0.8363, 0.1728, 0.2965], ["Ca", 0.0755, 0.3702, 0.4543], ["Ca", 0.2997, 0.9464, 0.7264], ["O", 0.9646, 0.1076, 0.4332], ["O", 0.926, 0.2886, 0.8851], ["O", 0.992, 0.7562, 0.3129], ["O", 0.0156, 0.5236, 0.6387], ["O", 0.5839, 0.6398, 0.6118], ["O", 0.5736, 0.2035, 0.8732], ["Ca", 0.3729, 0.8284, 0.5649], ["Ca", 0.6185, 0.9544, 0.4815], ["O", 0.5227, 0.3575, 0.2448], ["Ca", 0.1728, 0.8915, 0.4877], ["O", 0.5703, 0.6753, 0.7186], ["O", 0.0131, 0.3062, 0.5372], ["Ca", 0.8194, 0.3847, 0.6842], ["O", 0.2313, 0.1135, 0.5125], ["Ca", 0.5677, 0.8857, 0.7395], ["O", 0.8785, 0.8395, 0.5023], ["Ca", 0.6539, 0.4547, 0.5886], ["Ca", 0.4582, 0.3306, 0.6986], ["O", 0.9205, 0.7355, 0.7056], ["Ca", 0.9119, 0.273, 0.7903], ["O", 0.5337, 0.0623, 0.5541], ["Ca", 0.3472, 0.6934, 0.4493], ["O", 0.2725, 0.1845, 0.8866], ["O", 0.696, 0.3786, 0.3354], ["Ca", 0.0544, 0.6911, 0.385], ["O", 0.8194, 0.6188, 0.4131], ["O", 0.5109, 0.1489, 0.7074], ["Ca", 0.4773, 0.2016, 0.5104], ["Ca", 0.9941, 0.0833, 0.5292], ["O", 0.473, 0.8932, 0.9135], ["Ca", 0.6572, 0.223, 0.2732], ["O", 0.2227, 0.2199, 0.3397], ["Ca", 0.1481, 0.3307, 0.8664], ["O", 0.7359, 0.3794, 0.5119], ["O", 0.4639, 0.2533, 0.6051], ["O", 0.103, 0.5911, 0.4552], ["O", 0.5164, 0.3966, 0.7863], ["Ca", 0.1245, 0.523, 0.7175], ["Ca", 0.4043, 0.8837, 0.2687], ["Ca", 0.812, 0.6018, 0.782], ["O", 0.798, 0.9196, 0.7098], ["O", 0.2095, 0.8951, 0.2351], ["O", 0.2868, 0.9425, 0.633], ["Ca", 0.7182, 0.3533, 0.4173], ["O", 0.725, 0.8884, 0.8888], ["Hf", 0.7281, 0.6984, 0.6749], ["Hf", 0.7132, 0.7812, 0.5524], ["O", 0.6972, 0.1303, 0.4129], ["Ca", 0.8153, 0.9428, 0.8039], ["O", 0.835, 0.4157, 0.7688], ["Ca", 0.6059, 0.2295, 0.7873], ["O", 0.2002, 0.0854, 0.7308], ["O", 0.0281, 0.3337, 0.3693], ["Ca", 0.7762, 0.2162, 0.5469], ["Ca", 0.4061, 0.5259, 0.5428], ["Ca", 0.1393, 0.2522, 0.7391], ["O", 0.7792, 0.9317, 0.3461], ["O", 0.3103, 0.7361, 0.7302], ["Hf", 0.5193, 0.7458, 0.8895], ["O", 0.5627, 0.5925, 0.905], ["Ca", 0.2669, 0.7071, 0.8164], ["O", 0.7284, 0.2187, 0.6269], ["O", 0.5897, 0.0347, 0.2244], ["O", 0.5289, 0.5686, 0.3443], ["O", 0.3835, 0.9058, 0.4728], ["Ca", 0.2235, 0.1761, 0.4264], ["O", 0.514, 0.7525, 0.5247], ["O", 0.9135, 0.8139, 0.8258], ["H", 0.4564, 0.2907, 0.2207], ["H", 0.0395, 0.0512, 0.2117], ["H", 0.6879, 0.5345, 0.2291], ["H", 0.2704, 0.9726, 0.2132], ["H", 0.9227, 0.3643, 0.9026], ["H", 0.2408, 0.6043, 0.9227], ["H", 0.2369, 0.1692, 0.9211], ["H", 0.7814, 0.4422, 0.8602]]}, "definitions": "The barrier for holes is the channel's valence edge less the insulator's, and that for electrons is the insulator's conduction edge less the channel's. By our own rule, the glass's valence edge passes over one filled level for every 20 anions, which in oxides usually puts it 0.2 to 0.7 eV under the highest, and with nitrogen can put it further. Its conduction edge passes over up to as many empty levels that are spread over fewer than ten atoms.", "notes_on_the_results": {"caveats": ["Half or more of this design's stacks partly crystallised, so its mean barriers aren't those of a wholly amorphous insulator."]}, "run_times": ["r²SCAN and HSE06 on the channel in our DFT code, 2 runs (3 to 12 atoms): 22 to 28 s each on 16 vCPUs (AMD EPYC, Intel Xeon).", "melt, quench and vibrations of the glass with PET-MAD, 6 runs (109 atoms): 2,020 to 2,781 s each on 4 vCPUs (AMD EPYC).", "r²SCAN relaxation of the glass in our DFT code, 6 runs (109 atoms): 121 to 894 s each on 16 vCPUs (AMD EPYC).", "levels of the glass in our DFT code, once with HSE06 and twice with dielectric-dependent PBE0, 6 runs (109 atoms): 330 to 530 s each on 16 vCPUs (AMD EPYC).", "melt and quench of the film with PET-MAD, 16 runs (134 atoms): 1,452 to 2,256 s each on 4 vCPUs (AMD EPYC, Intel Xeon).", "relaxation of the sheet on the film with PET-MAD and D3, 16 runs (170 atoms): 357 to 1,421 s each on 4 vCPUs (AMD EPYC, Intel Xeon).", "r²SCAN+rVV10 relaxation of the stack in our DFT code, 16 runs (170 atoms): 91 to 228 s each on 16 vCPUs (AMD EPYC, Intel Xeon)."]}